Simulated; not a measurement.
{"material": "amorphous Ta₀.₈Si₀.₂O₂.₄ on Si", "family": "amorphous insulators on silicon, germanium and other cubic channels", "design": {"channel": "Si", "host": "Ta", "guest": "Si", "share": 0.2, "nitrogen": 0}, "what": "one cell of amorphous Ta₀.₈Si₀.₂O₂.₄", "formula": "Ta24O72Si6", "method": "Quenched from the melt with the learned potential PET-MAD, which also gave the vibrations, and relaxed with its cell in r²SCAN (our DFT code). The gap with vibrations is from one snapshot, so its difference from the gap at rest is noisy. A gap is at Γ. It passes over one filled level for every 20 anions, and up to as many empty ones that are spread over fewer than ten atoms. The optical permittivity is from r²SCAN in VASP.", "check_against_measurements": {"summary": "This method failed its check, against internal photoemission from one group on 12 channels and photoemission from seven groups on silicon. Between channels, a change in the insulator's conduction edge over the channel's valence edge was 0.68 eV off (root mean square), where 0.5 was allowed and predicting no change gives 0.70. A change of insulator was 0.69 eV off for electrons, against 0.64, and 0.87 for holes, against 0.92. Without silica, both were about twice as far off as predicting no change. Against internal photoemission, the conduction edges of insulators other than silica lay 0.5 eV too low on silicon, on average, and 0.5 eV too high on germanium. Barriers for holes were 0.7 eV too high on average, and Al₂O₃'s and HfO₂'s on silicon 0.9 to 2.3 eV too high. Nine of the alloy channels weren't compared, SiGe among them. The channel's gap, which the barrier for electrons subtracts, is unchecked, as are the density, the permittivity and the bonds.", "properties": {}}, "caveats": ["By our own rule, a cell is partly crystallised if its cations' strongest Bragg peak is over half a perfect crystal's. Glassy ones have 0.15 to 0.4 of it, and some lie between.", "The hybrid's gaps of these glasses can miss those of real films by about 2 eV either way. Silica's is 9.9 eV against a measured 8.9 (Afanas'ev and Stesmans, 2000)."], "quench_ps": 13.8, "partly_crystallised": false, "density_g_cm3": 5.597, "optical_permittivity_zz": 3.294, "gap_ev": {"r2scan": 4.091, "hse06": 5.188, "dielectric_dependent_pbe0": 6.462, "dielectric_dependent_pbe0_with_vibrations": 6.271}, "cations": {"Si": {"anions_around": 4.0, "median_bond_angstrom": 1.637}, "Ta": {"anions_around": 5.542, "median_bond_angstrom": 1.94}}, "largest_force_left_ev_angstrom": 0.026, "structure_from_learned_potential": {"lattice_angstrom": [[11.868, 0.0, 0.0], [0.0, 11.868, 0.0], [0.0, 0.0, 11.868]], "sites_fractional": [["O", 0.6026, 0.2029, 0.21], ["O", 0.2379, 0.3313, 0.81], ["O", 0.0013, 0.2381, 0.0142], ["O", 0.721, 0.1083, 0.3623], ["Ta", 0.1397, 0.4566, 0.8096], ["Ta", 0.4351, 0.5407, 0.8421], ["O", 0.0142, 0.8862, 0.5707], ["Ta", 0.1651, 0.8594, 0.5473], ["O", 0.4715, 0.0254, 0.6307], ["O", 0.9173, 0.7087, 0.5059], ["Ta", 0.8462, 0.8603, 0.566], ["O", 0.9175, 0.8437, 0.8009], ["O", 0.3542, 0.8854, 0.3011], ["O", 0.3133, 0.5419, 0.52], ["O", 0.6546, 0.5915, 0.0293], ["Ta", 0.1464, 0.2887, 0.06], ["Ta", 0.4912, 0.808, 0.2699], ["Ta", 0.6297, 0.6554, 0.7159], ["O", 0.2697, 0.2154, 0.999], ["Ta", 0.3666, 0.2475, 0.8643], ["O", 0.1947, 0.9025, 0.1605], ["O", 0.8429, 0.487, 0.114], ["O", 0.4165, 0.2368, 0.7036], ["Si", 0.2356, 0.947, 0.2849], ["O", 0.7043, 0.5653, 0.5752], ["O", 0.9377, 0.4574, 0.5408], ["O", 0.4404, 0.5754, 0.0057], ["O", 0.4918, 0.1847, 0.9466], ["O", 0.5239, 0.6809, 0.1634], ["O", 0.1561, 0.4251, 0.9972], ["O", 0.9504, 0.6309, 0.7267], ["O", 0.2836, 0.1063, 0.7941], ["O", 0.8125, 0.2681, 0.2123], ["Si", 0.7084, 0.2272, 0.2946], ["O", 0.9022, 0.6752, 0.9651], ["O", 0.2363, 0.9613, 0.9503], ["O", 0.533, 0.5285, 0.7118], ["O", 0.0908, 0.2985, 0.4482], ["O", 0.7657, 0.7457, 0.65], ["O", 0.6236, 0.8316, 0.9763], ["O", 0.6343, 0.0427, 0.0443], ["Ta", 0.8183, 0.4266, 0.2586], ["Ta", 0.7943, 0.5598, 0.9702], ["Si", 0.1839, 0.5668, 0.5483], ["O", 0.1175, 0.5213, 0.4361], ["O", 0.652, 0.5082, 0.247], ["O", 0.1603, 0.2849, 0.2179], ["Ta", 0.8734, 0.5972, 0.5982], ["O", 0.2924, 0.5515, 0.7978], ["Ta", 0.86, 0.9945, 0.8166], ["Ta", 0.3858, 0.5176, 0.3773], ["O", 0.65, 0.8775, 0.2468], ["O", 0.7322, 0.6143, 0.8245], ["O", 0.2316, 0.0844, 0.3006], ["O", 0.9654, 0.4113, 0.3166], ["O", 0.1647, 0.7013, 0.5591], ["O", 0.1003, 0.5969, 0.8746], ["O", 0.2893, 0.1709, 0.5027], ["Ta", 0.0172, 0.7308, 0.8652], ["Si", 0.2171, 0.853, 0.0338], ["O", 0.7541, 0.2341, 0.9876], ["O", 0.8411, 0.898, 0.4067], ["O", 0.4165, 0.4747, 0.2201], ["Si", 0.6908, 0.9496, 0.9626], ["O", 0.2124, 0.9966, 0.6395], ["O", 0.442, 0.3871, 0.8805], ["O", 0.3449, 0.8534, 0.5415], ["O", 0.525, 0.9244, 0.401], ["Ta", 0.1687, 0.9775, 0.8078], ["O", 0.8116, 0.5501, 0.3733], ["O", 0.7111, 0.3413, 0.3705], ["O", 0.162, 0.8993, 0.3944], ["O", 0.6946, 0.9843, 0.8276], ["O", 0.8283, 0.957, 0.9765], ["O", 0.8437, 0.9908, 0.6547], ["O", 0.1375, 0.494, 0.6536], ["Ta", 0.4951, 0.8876, 0.5551], ["O", 0.8642, 0.1652, 0.8066], ["O", 0.3122, 0.3581, 0.3719], ["Ta", 0.6148, 0.202, 0.0482], ["O", 0.0311, 0.0347, 0.8362], ["Ta", 0.5398, 0.5047, 0.1262], ["O", 0.5372, 0.7646, 0.6394], ["O", 0.0992, 0.7983, 0.9875], ["O", 0.6134, 0.7115, 0.3862], ["O", 0.5772, 0.3682, 0.0632], ["O", 0.5231, 0.4834, 0.4378], ["Ta", 0.6593, 0.5684, 0.4103], ["Ta", 0.3423, 0.1161, 0.6383], ["Ta", 0.4896, 0.7483, 0.0172], ["Ta", 0.2154, 0.2394, 0.3667], ["O", 0.4683, 0.8701, 0.1246], ["Si", 0.024, 0.4214, 0.4395], ["O", 0.5151, 0.6923, 0.8476], ["O", 0.1419, 0.828, 0.7658], ["O", 0.0073, 0.3659, 0.8202], ["O", 0.8105, 0.4217, 0.8937], ["O", 0.6768, 0.9128, 0.5347], ["Ta", 0.6956, 0.9519, 0.3752], ["O", 0.3259, 0.7719, 0.0058], ["Ta", 0.8914, 0.2817, 0.9029], ["O", 0.4015, 0.6696, 0.3397]]}, "structure_after_r2scan": {"lattice_angstrom": [[12.168, -0.409, 0.136], [-0.409, 11.787, -0.027], [0.136, -0.027, 11.729]], "sites_fractional": [["O", 0.5867, 0.1877, 0.2064], ["O", 0.2421, 0.3295, 0.8005], ["O", 0.9911, 0.254, 0.0332], ["O", 0.7078, 0.0915, 0.3565], ["Ta", 0.1474, 0.4516, 0.8057], ["Ta", 0.4365, 0.5406, 0.8379], ["O", 0.0119, 0.8849, 0.5593], ["Ta", 0.1554, 0.8523, 0.5477], ["O", 0.4583, 0.019, 0.6212], ["O", 0.8963, 0.7095, 0.5072], ["Ta", 0.8432, 0.8662, 0.5642], ["O", 0.923, 0.84, 0.8156], ["O", 0.3666, 0.9307, 0.3004], ["O", 0.3043, 0.5653, 0.5151], ["O", 0.6724, 0.6005, 0.0533], ["Ta", 0.1431, 0.2963, 0.0617], ["Ta", 0.4799, 0.8301, 0.2563], ["Ta", 0.6375, 0.6645, 0.7228], ["O", 0.25, 0.2128, 0.993], ["Ta", 0.3593, 0.2472, 0.8642], ["O", 0.2065, 0.8957, 0.1582], ["O", 0.8347, 0.4771, 0.1189], ["O", 0.4212, 0.2344, 0.7065], ["Si", 0.2405, 0.9569, 0.2814], ["O", 0.7132, 0.5686, 0.5884], ["O", 0.9437, 0.4415, 0.5406], ["O", 0.456, 0.5734, 0.0045], ["O", 0.4765, 0.1881, 0.9531], ["O", 0.5179, 0.6961, 0.159], ["O", 0.1676, 0.4305, 0.9915], ["O", 0.9397, 0.6272, 0.7213], ["O", 0.278, 0.107, 0.788], ["O", 0.7948, 0.2574, 0.2071], ["Si", 0.6914, 0.2092, 0.2906], ["O", 0.913, 0.6669, 0.969], ["O", 0.257, 0.9505, 0.9392], ["O", 0.5349, 0.5305, 0.7122], ["O", 0.088, 0.2881, 0.4413], ["O", 0.7576, 0.7663, 0.6678], ["O", 0.6217, 0.8314, 0.9816], ["O", 0.6271, 0.0483, 0.0252], ["Ta", 0.8077, 0.4134, 0.2654], ["Ta", 0.798, 0.557, 0.9747], ["Si", 0.1742, 0.5639, 0.5386], ["O", 0.1162, 0.5096, 0.4242], ["O", 0.6563, 0.5163, 0.2608], ["O", 0.1739, 0.3015, 0.2171], ["Ta", 0.8762, 0.5799, 0.5878], ["O", 0.2974, 0.5517, 0.796], ["Ta", 0.8722, 0.9896, 0.826], ["Ta", 0.3943, 0.5363, 0.3846], ["O", 0.6313, 0.887, 0.2363], ["O", 0.7204, 0.6111, 0.8394], ["O", 0.2227, 0.0932, 0.2927], ["O", 0.9527, 0.3928, 0.316], ["O", 0.1346, 0.6913, 0.5496], ["O", 0.1012, 0.595, 0.8586], ["O", 0.2911, 0.1766, 0.4984], ["Ta", 0.0207, 0.7243, 0.8556], ["Si", 0.2247, 0.8457, 0.0285], ["O", 0.7406, 0.2468, 0.9784], ["O", 0.847, 0.9036, 0.3993], ["O", 0.4272, 0.4907, 0.2309], ["Si", 0.6916, 0.951, 0.9606], ["O", 0.2141, 0.9927, 0.6358], ["O", 0.436, 0.389, 0.8869], ["O", 0.3298, 0.828, 0.554], ["O", 0.5285, 0.8942, 0.4127], ["Ta", 0.1723, 0.9712, 0.8085], ["O", 0.8139, 0.5277, 0.3956], ["O", 0.6925, 0.3247, 0.3668], ["O", 0.1743, 0.8955, 0.3926], ["O", 0.7097, 0.9709, 0.8228], ["O", 0.8235, 0.964, 0.9872], ["O", 0.8658, 0.9913, 0.6616], ["O", 0.1387, 0.485, 0.6472], ["Ta", 0.4746, 0.8702, 0.5609], ["O", 0.88, 0.16, 0.8232], ["O", 0.3142, 0.3735, 0.3823], ["Ta", 0.6034, 0.2039, 0.044], ["O", 0.0437, 0.0291, 0.8477], ["Ta", 0.5503, 0.5152, 0.1293], ["O", 0.5375, 0.7536, 0.6316], ["O", 0.1056, 0.7993, 0.9758], ["O", 0.6759, 0.7329, 0.3959], ["O", 0.5762, 0.3737, 0.0738], ["O", 0.5252, 0.5191, 0.4546], ["Ta", 0.6724, 0.5828, 0.4155], ["Ta", 0.3426, 0.1165, 0.6312], ["Ta", 0.4813, 0.7516, 0.0115], ["Ta", 0.219, 0.247, 0.366], ["O", 0.4514, 0.8808, 0.1077], ["Si", 0.0214, 0.4059, 0.4324], ["O", 0.5124, 0.7007, 0.8441], ["O", 0.1355, 0.823, 0.7466], ["O", 0.0155, 0.3591, 0.8269], ["O", 0.8271, 0.4283, 0.8874], ["O", 0.6897, 0.9218, 0.5387], ["Ta", 0.7, 0.9312, 0.3769], ["O", 0.3181, 0.7544, 0.0034], ["Ta", 0.8915, 0.2847, 0.915], ["O", 0.4123, 0.6927, 0.3446]]}, "run_times": ["r²SCAN and HSE06 on the channel's crystal in our DFT code (8 atoms): 26 s on 16 vCPUs (Intel Xeon).", "melt, quench and vibrations of the glass with PET-MAD, 6 runs (102 atoms): 1,055 to 2,287 s each on 4 vCPUs (AMD EPYC, Intel Xeon).", "r²SCAN relaxation of the glass in our DFT code, 6 runs (102 atoms): 179 to 364 s each on 16 vCPUs (AMD EPYC, Intel Xeon).", "levels of the glass in our DFT code, once with HSE06 and twice with dielectric-dependent PBE0, 6 runs (102 atoms): 189 to 661 s each on 16 vCPUs (AMD EPYC, Intel Xeon).", "melt and quench of the insulator on the channel with PET-MAD, 10 runs (223 atoms): 658 to 1,407 s each on 16 vCPUs (AMD EPYC, Intel Xeon).", "r²SCAN relaxation of the stack in our DFT code, 10 runs (223 atoms): 102 to 227 s each on 16 vCPUs (AMD EPYC)."]}